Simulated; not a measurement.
{"formula": "Bi2MnTe4", "space_group": "R-3m", "property": "relaxed structure and ground state", "method": {"name": "SCAN", "program": "VASP 6.6.1", "in_general": "The crystal is relaxed with density functional theory in VASP, a plane-wave PAW code, using SCAN, a meta-GGA functional, with spin. DFT starts from a learned potential's guess (PET-MAD or PET-OMat) where that lies near the starting structure, and from the starting structure too where the guess goes far. A few collinear magnetic orders are tried wherever a moment survives, and the relaxation keeps the starting symmetry unless such an order lowers it. All this is at 0 K, for perfectly ordered crystals, without zero-point energy, spin–orbit coupling, a Hubbard U or long-range dispersion forces. VASP gives the energies, forces and stresses, and our own optimiser moves the atoms and the cell, with the stress corrected for the finite cutoff.", "caveats": ["Spin–orbit coupling, which is left out, may narrow or close this gap. In our tests on 266 insulators with bismuth, pooled over methods from PBE and r²SCAN to hybrids and G₀W₀, it took 0.45 eV off the gap in the median, and up to 1.7."]}, "structure": {"cell": {"a": 4.313, "c": 41.878}, "sites": [["Bi", "6c", 0, 0, 0.4209], ["Mn", "3a", 0, 0, 0], ["Te", "6c", 0, 0, 0.129], ["Te", "6c", 0, 0, 0.2971]], "relaxed_in": "SCAN", "starting_structure": "a measured one from the Crystallography Open Database", "before_relaxation": {"space_group": "R-3m", "cell": {"a": 4.334, "c": 40.91}, "sites": [["Bi", "6c", 0, 0, 0.4249], ["Mn", "3a", 0, 0, 0], ["Te", "6c", 0, 0, 0.1333], ["Te", "6c", 0, 0, 0.2944]]}}, "values": {"volume_Å3_per_atom": 32.13, "density_g_per_cm3": 7.26, "formation_energy_eV_per_atom": -0.223, "band_gap_eV": 0.64, "least_direct_gap_eV": 0.7, "magnetic_order": "antiferromagnetic", "net_spin_moment_μB_per_formula_unit": 0.0, "largest_atomic_spin_moment_μB": 4.42}, "measured": ["Measured at an unlisted temperature: a = 4.334 Å and c = 40.910 Å (Lee et al., CrystEngComm, 2013; COD 7210230). The relaxed volume is 1.4% larger. In the measured cell, the relaxed fractional coordinates put every atom within 0.18 Å of its measured place."], "notes_on_the_results": {"notes": ["Relaxed Bi₂MnTe₄: space group R-3m, 7 atoms in the primitive cell, 32.13 Å³ per atom, 7.26 g/cm³", "Neighbours: Bi has 6 Te (3 at 3.04 and 3 at 3.29 Å) [BiTe₆ octahedron, angles 82 to 94°]. Mn has 6 Te at 2.92 Å [MnTe₆ octahedron, angles 85 to 95°]. Te1 has 3 Bi at 3.04 Å. Te2 has 3 Mn at 2.92 Å and 3 Bi at 3.29 Å.", "The strongest bonds, judged by their lengths, form layers, and the shortest contact between those is Te–Te at 4.02 Å.", "DFT ends in this structure both from the starting structure and from a learned potential's guess.", "Formation energy: −0.223 eV per atom, from rhombohedral Bi (space group R-3m), antiferromagnetic δ-Mn (space group Im-3m, not its usual form) and trigonal Te (space group P3_121).", "Magnetism: antiferromagnetic, with no net moment. Spins are opposed in 2/3 of the Mn–Mn pairs at 4.31 Å. The spins form alternating (101) layers, 3.7 Å apart. The moments within atomic spheres, whose radii are about 0.4 of each atom's shortest bond and so grow with it, are Bi ±0.04, Mn ±4.42 μB.", "This is the lowest state found from five collinear starts. On the structure relaxed from parallel spins, rougher runs with fewer k-points give the states these energies in meV per Mn, by the share of Mn–Mn pairs that are opposed: this order (2/3 at 4.32 Å, 2/3 at 7.48 Å and 1/3 at 14.30 Å), −6.6; 2/3 at 4.32 Å, 2/3 at 7.48 Å and 2/3 at 14.30 Å, −6.0; 2/3 at 4.32 Å, 1/3 at 7.48 Å and 2/3 at 14.30 Å, −5.3; none at 4.32 Å, none at 7.48 Å and all at 14.30 Å, −3.0; parallel, 0. With each relaxed and with the full k-points, this state lies 8.8 meV per Mn below parallel spins.", "Band gap (SCAN): 0.64 eV, indirect. The least direct gap is 0.70 eV. That is in the zone of the magnetic cell, which is twice as large as the crystal's primitive cell and folds its bands. Spin–orbit coupling, which is left out, may narrow or close this gap. In our tests on 266 insulators with bismuth, pooled over methods from PBE and r²SCAN to hybrids and G₀W₀, it took 0.45 eV off the gap in the median, and up to 1.7."]}, "run_times": {"this_calculation": ["VASP, SCAN single point, 6 runs (7 atoms, spin-polarised, light settings): from 2.4 min (25 k-points) to 5.0 min (98 k-points) on 4 vCPUs (Intel Xeon), summing to 21 min.", "VASP, SCAN single point, 7 runs (spin-polarised): from 3.4 min (7 atoms, 128 k-points) to 21 min (28 atoms, 32 k-points, light settings) on 16 vCPUs, summing to 58 min.", "The learned potential PET-OMat, finite-difference Hessian to precondition DFT's relaxation, 5 runs: from 7 s to 12 s (both of those: 7 atoms) on 4 vCPUs (AMD EPYC), summing to 47 s.", "VASP, SCAN relaxation, 4 runs (7 atoms, spin-polarised): from 17 min (25 k-points, 4 steps) to 32 min (49 k-points, 5 steps) on 16 vCPUs (AMD EPYC), summing to 83 min.", "VASP, SCAN relaxation (14 atoms, 64 k-points, spin-polarised, 3 steps): 38 min on 32 vCPUs (AMD EPYC).", "VASP, SCAN single point with band energies (14 atoms, 64 k-points, bands at 201 k-points, spin-polarised): 50 min on 32 vCPUs (Intel Xeon).", "Together these used 86 vCPU-hours."]}}